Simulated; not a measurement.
{"formula": "BaAg2S2", "space_group": "P-3m1", "property": "surface energy and band edges", "of": {"face": "(0 0 0 1)", "termination": "Ag, with S at 0.87 Å beneath it as cut"}, "method": {"name": "r²SCAN on a slab, with HSE06 for the band edges that are marked so", "program": "dft", "known_error": "In our tests on ten faces, ionisation energies were on average 0.4 eV off in HSE06 and 0.8 in r²SCAN, and up to 1.1 and 1.7 too low (MgO), and seven faces' affinities 0.3 and 0.4 eV off on average, and up to 0.9 and 1.2; the surface energy is untested."}, "notes": ["The band edges are the crystal's own, and leave out the face's states in the gap.", "The cut breaks 12.0 Ag–S (2.66 Å) bonds per nm², besides 18.0 Ag–Ag (3.10 Å) contacts, for the two new faces together.", "The slab is bare and stoichiometric. A learned potential (PET-OMat) chose its cut and starting positions, from which r²SCAN relaxed it, with its middle held. A reconstruction may have been missed.", "The remaining notes are on the crystal's structure and ground state.", "A real form can lie above another if it is made at high pressure or temperature. DFT can also misrank two forms, as r²SCAN puts rutile above anatase, and hcp Co above bcc.", "r²SCAN puts Cu's and Ag's filled d levels too high, so such a compound's gap is typically 0.6 to 1.1 eV too narrow, and can close."], "caution": "The crystal's structure or ground state is in some doubt; see the notes after the results.", "values": {"surface_energy_J_per_m2": 0.39, "ionisation_energy_eV": 5.16, "electron_affinity_eV": 3.78, "ionisation_energy_hse06_eV": 5.52, "electron_affinity_hse06_eV": 3.56, "gap_at_face_eV": 1.17, "filled_surface_states_above_valence_top_eV": 0.21, "tensile_surface_stress_averaged_over_directions_N_per_m": 0.4, "outer_atoms_move_out_from_slab_middle_A": {"Ag": -0.31}}, "structure": {"cell": {"a": 4.385, "c": 7.241}, "sites": [["Ag", "2d", "1/3", "2/3", 0.3764], ["Ba", "1a", 0, 0, 0], ["S", "2d", "1/3", "2/3", 0.7441]], "relaxed_in": "r²SCAN", "starting_structure": "a measured one from the Crystallography Open Database", "slab": {"atoms": 15, "thickness_A": 21.7, "surface_cell": {"a": 4.38, "b": 4.38, "gamma": 120.0}}}, "ground_state": {"method": "r²SCAN", "program": "dft", "energy_above_hull_meV_per_atom": 26, "magnetic_order": "none"}, "notes_on_the_results": {"notes": ["The remaining notes are on the crystal's structure and ground state.", "The crystal lies 26 meV per atom above another structure of this formula, one from our own calculations in space group R-3."]}, "run_times": {"this_property": ["The learned potential PET-OMat, first guess at the structure, which DFT may not use (5 atoms): 8 s on 4 vCPUs (Intel Xeon).", "The learned potential PET-OMat, screening and relaxations of candidate slabs, 3 runs (at most 128 atoms): from 16 s (1 face) to 3.1 min (12 faces) on 16 vCPUs (AMD EPYC), summing to 4.2 min.", "r²SCAN relaxation in a fixed cell, 4 runs (8 k-points, cell with vacuum): from 17 s (35 atoms, 3 steps) to 31 s (40 atoms, 4 steps) on 16 vCPUs (AMD EPYC), summing to 86 s.", "r²SCAN relaxation in a fixed cell, 2 runs (16 k-points, cell with vacuum): 10 s (10 atoms, 3 steps) and 13 s (15 atoms, 2 steps) on 4 vCPUs (AMD EPYC).", "r²SCAN single point, 3 runs (cell with vacuum): from 11 s (25 atoms, 15 k-points) to 23 s (40 atoms, 10 k-points) on 16 vCPUs (AMD EPYC), summing to 51 s.", "r²SCAN single point, 9 runs: from 6 s (5 atoms, 100 k-points) to 54 s (30 atoms, 10 k-points, cell with vacuum) on 4 vCPUs (AMD EPYC), summing to 2.7 min.", "r²SCAN single point with band energies, 2 runs (cell with vacuum): 50 s (35 atoms, 15 k-points, bands at 35 k-points) and 51 s (40 atoms, 10 k-points, bands at 21 k-points) on 16 vCPUs (AMD EPYC).", "r²SCAN single point with band energies, 3 runs: from 6 s (5 atoms, 75 k-points, bands at 1 k-point) to 20 s (15 atoms, 25 k-points, bands at 16 k-points, cell with vacuum) on 4 vCPUs (AMD EPYC), summing to 33 s.", "HSE06 single point (5 atoms, 144 k-points): 13 s on 16 vCPUs (AMD EPYC).", "HSE06 single point, 3 runs (cell with vacuum): from 25 s (10 atoms, 9 k-points) to 12 min (30 atoms, 6 k-points) on 16 vCPUs (AMD EPYC), summing to 19 min.", "Together these used 7.6 vCPU-hours.", "These runs were for 3 cuts of its faces together."]}}